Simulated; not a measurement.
{"formula": "Ag3ZnIn8", "space_group": "Pm-3m", "property": "relaxed structure and formation energy", "method": {"name": "r²SCAN", "program": "dft", "known_error": "On alloys and other crystals with few anions or none in our tests, it missed measured formation enthalpies by 0.05 eV per atom and volumes by 1.5% on average. Its competing phases and elements may have used any of our builds. Put on one zero, their energies agreed within 0.13 meV per atom in nine of ten, but about one magnetic run in fifty ended in another state."}, "notes": ["A learned potential took the relaxation's first steps, and DFT finished it. No distortion of lower symmetry was looked for, except any that an order of spins or orbitals brings, so the crystal may be unstable against one.", "The hull is built from a list of measured and predicted phases of these elements, in the same method. Most of those were relaxed by a learned potential and then loosely by DFT, which in a few left the potential's cell as it was.", "In our tests the cohesive energies of 22 transition metals missed by 0.4 eV per atom on average, and a compound carries its elements' errors in proportion.", "The states at the Fermi level are averaged over about 0.1 eV.", "The formation energy is relative to fcc Ag, hcp Zn and tetragonal In.", "Our list of phases has no other structure of this formula, so none was compared."], "values": {"formation_energy_eV_per_atom": -0.053, "energy_above_hull_meV_per_atom": 2, "cohesive_energy_eV_per_atom": 2.49, "band_gap_eV": 0.0, "states_at_fermi_level_per_eV_per_atom": 0.34, "unenhanced_sommerfeld_coefficient_mJ_per_K2_per_mol_of_atoms": 0.81, "density_g_per_cm3": 7.55, "volume_Å3_per_atom": 23.95, "magnetic_order": "none", "dimensions_of_bonding": 3, "is_polar": false, "nearest_neighbours_Å": {"Zn–In": 2.84, "Ag–In": 2.87}, "neighbours": {"Ag": "8 In at 2.87 Å [cube]", "Zn": "8 In at 2.84 Å [cube]", "In": "1 Zn at 2.84 Å, 3 Ag at 2.87 Å and 6 In (3 at 3.27 and 3 at 3.33 Å)"}, "lowest_mixture_of_other_formulas": [{"formula": "AgIn2", "space_group": "Fm-3m", "share_of_atoms": 0.5, "formation_energy_eV_per_atom": -0.066, "structure_is_by_analogy": true}, {"formula": "AgZnIn4", "space_group": "P4/mmm", "share_of_atoms": 0.5, "formation_energy_eV_per_atom": -0.043, "structure_is_by_analogy": true}], "energy_above_that_mixture_meV_per_atom": 2}, "structure": {"cell": {"a": 6.599}, "sites": [["Ag", "3c", 0, 0.5, 0.5], ["Zn", "1a", 0, 0, 0], ["In", "8g", 0.248, 0.248, 0.248]], "relaxed_in": "r²SCAN", "before_relaxation": {"source": "a guess, made by putting other elements into another crystal's structure, and relaxing or resizing it with learned potentials", "space_group": "Pm-3m", "cell": {"a": 6.592}, "sites": [["Ag", "3c", 0, 0.5, 0.5], ["Zn", "1a", 0, 0, 0], ["In", "8g", 0.2488, 0.2488, 0.2488]]}}, "notes_on_the_results": {"notes": ["The AgIn₂ in the mixture lies 19 meV per atom below a measured form, which is in space group I4/mcm (COD 1509415).", "The relaxed crystal is itself among the listed phases, one built by analogy with a form of Ag₃In₈Ga.", "No lower state came from starting with parallel spins."]}, "run_times": {"relaxation_and_ground_state": ["The learned potential PET-MAD, first guess at the structure, which DFT may not use (12 atoms): 9 s on 4 vCPUs (AMD EPYC).", "r²SCAN single point, 5 runs (12 atoms): from 7 s (108 k-points, light settings) to 16 s (500 k-points) on 4 vCPUs (Intel Xeon), summing to 55 s.", "r²SCAN relaxation (12 atoms, 128 k-points, 4 steps): 13 s on 4 vCPUs (Intel Xeon).", "r²SCAN single point with band energies (12 atoms, 256 k-points, bands at 48 k-points): 23 s on 4 vCPUs (Intel Xeon).", "Together these used 6.7 vCPU-minutes."]}}